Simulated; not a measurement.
{"material": "amorphous SiO₂/largely crystalline HfO₂ with an oxide layer of 50% Ra and 50% Zr", "family": "dipole layers between amorphous silica and largely crystalline hafnia", "design": {"dopant": "Zr", "codopant": "Ra", "share": 50}, "added_cations_1e14_per_cm2": {"Ra": 3.63, "Zr": 3.63}, "method": "Learned potentials made this structure. NEP89 quenched the two films, and PET-MAD relaxed them, and then, with every mass set to 25 u, melted the middle of the stack at 5000 K, held it at 3200 K for 4.5 ps, cooled it to 1400 K in 9 ps and then to 100 K, and relaxed it. r²SCAN at 500 eV (PAW, Γ point, dipole correction) then relaxed it for up to 12 steps, towards 0.12 eV/Å. Atoms tagged 0 stayed where the potentials put them, and those tagged 2 moved as one body. The undoped stacks' and crystalline oxides' values were calculated beforehand in the DFT code, with the same PAW files. A threshold shift is the vacuum step of a blank, which is the same stack with a layer of HfO₂, less this stack's.", "check_against_measurements": "This method missed its check: for six elements, differences between mean shifts were 0.32 V off, where 0.25 was allowed and predicting no change gives 0.44. That supports a large change's direction, and not its size. The other quantities are unchecked. No measured shift was compared for Ra. No measured shift was compared for Zr.", "limits": "There is no silicon channel, gate metal or fixed charge, and the layer was put at the interface by hand. The potentials have no explicit long-range electrostatics. PET-MAD's energies favour large dipoles more than r²SCAN's do, so it probably exaggerates differences between layers. The slab's free faces can set its gap. The melt's height is fixed by an assumed volume for each oxide, which the added thickness mostly repeats.", "note": "This is one small glass. Its step scatters from glass to glass by 0.6 to 1.2 V, depending on the layer, so only the mean of many is a prediction. A state's shares are as the DFT code divides it among the atoms, and another division would give other shares.", "zero_of_the_shifts": "The blank only adds HfO₂ to HfO₂, which should shift nothing, yet its vacuum step lies 0.26 ± 0.05 V from that of the stack with no layer, for an unknown cause. So the zero of these shifts is unsure by about that much, and those from the blank were mostly more negative than the measured ones.", "threshold_shift_of_all_cells_V": {"mean": -0.737, "standard_error": 0.071, "cells": 128, "mean_from_the_stack_with_no_layer": -0.472}, "r2SCAN": {"vacuum_step_hafnia_less_silica_eV": -1.258, "slab_gap_eV": 3.565, "highest_filled_state_shares": {"Si": 0.04, "O": 0.94, "Hf": 0.0, "Ra": 0.02, "Zr": 0.0}, "lowest_empty_state_shares": {"Si": 0.04, "O": 0.49, "Hf": 0.07, "Ra": 0.1, "Zr": 0.3}, "threshold_shift_V": 0.637, "largest_force_left_eV_per_angstrom": 0.261, "dopants": {"Ra": {"effective_coordination_number": 5.26, "oxygen_bond_angstrom": 2.806, "share_of_its_oxygens_on_Si": 0.62, "share_of_its_oxygens_on_Hf": 0.52}, "Zr": {"effective_coordination_number": 5.56, "oxygen_bond_angstrom": 2.094, "share_of_its_oxygens_on_Si": 0.43, "share_of_its_oxygens_on_Hf": 0.57}}, "Si_O_Si_bridges": 41, "oxygens_on_one_Si": 14, "O_O_bonds": 0}, "structure_from_the_learned_potentials": {"cell_angstrom": [10.5, 10.5, 30.0], "elements": "Si O O Si Si O O O O Si O O O Si O Si O Si O O O O Si O Si Si Si Si O O Si O O O Si Si Si Si O O O O Si O O O Si O O O O O O O O Si O O O O O O O O O Si O Si O Si O Si O O O Hf O O Hf O Hf Hf Hf O O Hf Hf O Hf O O O Hf O Hf O O O O O Hf Hf O O Hf O Hf O O O O O O Hf Hf O O Hf O O O O O Hf O Hf O O O Hf O Hf O O O Hf Hf O O Hf O O O O Ra O O O O Ra O O Zr O O O O Ra Zr O O Ra Zr Zr", "tags": "01111010111010101101110001110011001101001000010100111111110111100010000121221121212121122221121111212221221111211112212212112222221221121211212111111111111111111111", "positions_angstrom": [[6.169, 8.598, 8.586], [0.407, 0.131, 11.799], [9.695, 2.977, 10.064], [9.57, 9.996, 11.062], [4.038, 4.843, 16.88], [3.147, 6.063, 6.827], [0.632, 5.952, 11.479], [7.966, 6.501, 6.084], [5.406, 8.222, 9.929], [5.644, 10.189, 15.501], [4.187, 3.274, 16.518], [3.481, 0.656, 8.247], [3.322, 5.6, 10.905], [1.668, 5.991, 7.517], [5.954, 5.774, 11.843], [1.436, 3.488, 6.218], [2.349, 9.683, 13.237], [1.735, 0.593, 12.639], [7.749, 8.847, 8.778], [4.073, 4.877, 13.289], [5.018, 1.139, 10.286], [0.36, 7.791, 13.254], [9.06, 3.06, 6.564], [9.16, 4.525, 7.208], [2.323, 1.757, 8.434], [9.203, 3.157, 11.618], [7.574, 5.814, 11.598], [1.974, 6.484, 10.622], [2.502, 4.258, 5.205], [5.231, 5.897, 5.427], [8.678, 7.763, 9.499], [8.079, 4.314, 11.442], [0.892, 1.212, 8.956], [1.892, 6.64, 8.997], [4.536, 4.968, 11.765], [10.214, 6.31, 12.864], [6.396, 6.218, 6.571], [1.909, 8.162, 12.927], [6.425, 4.864, 7.508], [9.197, 1.808, 7.597], [4.352, 0.654, 15.246], [5.918, 7.503, 7.427], [6.14, 3.351, 6.931], [2.119, 2.193, 6.882], [5.834, 2.175, 8.001], [2.946, 2.755, 9.574], [3.899, 4.96, 5.854], [2.278, 7.921, 11.359], [10.445, 3.09, 5.623], [4.702, 3.563, 6.182], [2.784, 7.145, 13.862], [2.94, 1.25, 11.751], [10.49, 3.487, 12.525], [8.467, 1.962, 12.424], [4.707, 3.417, 11.367], [3.856, 2.184, 10.8], [10.308, 5.414, 14.208], [9.121, 0.504, 9.886], [7.493, 2.953, 6.049], [4.251, 5.906, 15.63], [7.725, 6.821, 10.384], [9.818, 8.529, 10.376], [1.44, 1.642, 13.791], [9.209, 6.753, 8.415], [0.376, 6.528, 6.596], [5.028, 0.92, 8.665], [3.873, 3.854, 19.374], [9.854, 1.72, 9.079], [5.696, 10.062, 8.165], [9.309, 6.097, 6.967], [1.32, 4.409, 7.578], [3.246, 5.668, 14.38], [7.339, 10.222, 22.977], [2.115, 1.074, 20.714], [2.086, 2.487, 24.743], [5.59, 3.858, 23.268], [7.364, 3.559, 19.161], [1.915, 10.288, 17.088], [3.841, 6.442, 24.37], [2.669, 5.329, 17.608], [2.089, 3.857, 23.27], [5.648, 10.146, 19.205], [9.088, 9.108, 23.27], [5.486, 1.084, 20.672], [5.592, 5.297, 24.794], [7.388, 2.172, 20.685], [0.353, 7.497, 20.641], [7.338, 7.696, 22.786], [0.341, 6.444, 24.37], [0.336, 7.696, 22.786], [9.089, 7.738, 24.743], [5.625, 8.918, 21.086], [2.022, 10.149, 19.239], [5.591, 0.047, 24.793], [1.957, 4.785, 19.439], [6.975, 0.501, 14.862], [5.359, 6.409, 20.708], [9.075, 3.567, 21.084], [2.086, 7.737, 24.745], [7.357, 0.897, 19.021], [2.088, 9.108, 23.272], [7.341, 6.443, 24.37], [3.834, 7.696, 22.787], [0.297, 0.903, 18.927], [0.339, 1.194, 24.368], [0.339, 10.221, 22.98], [0.29, 2.214, 20.631], [7.325, 6.11, 19.215], [0.39, 8.816, 19.107], [9.142, 6.354, 20.84], [0.335, 2.445, 22.784], [2.309, 6.388, 20.608], [0.308, 3.603, 19.141], [9.112, 4.957, 19.257], [7.378, 7.519, 20.68], [9.089, 0.046, 24.794], [3.833, 2.445, 22.784], [5.749, 4.814, 19.602], [0.341, 4.972, 22.981], [2.09, 0.046, 24.794], [2.026, 3.57, 21.135], [5.586, 2.488, 24.739], [2.061, 8.902, 21.098], [3.832, 7.752, 20.738], [2.092, 5.295, 24.795], [3.84, 1.194, 24.368], [9.086, 2.488, 24.739], [3.84, 4.972, 22.98], [5.587, 7.738, 24.742], [9.09, 3.859, 23.268], [3.834, 8.96, 19.112], [7.34, 1.195, 24.367], [3.838, 10.221, 22.98], [7.282, 8.799, 19.091], [1.435, 2.298, 16.305], [5.589, 9.109, 23.269], [3.811, 2.246, 20.64], [7.335, 2.448, 22.783], [5.666, 3.536, 21.182], [0.136, 0.615, 16.418], [9.09, 5.297, 24.794], [9.083, 8.834, 21.051], [7.34, 4.974, 22.978], [9.107, 1.036, 20.863], [6.905, 7.242, 16.614], [8.955, 5.237, 17.27], [9.148, 10.132, 17.27], [5.66, 8.75, 14.816], [2.101, 4.7, 14.928], [5.555, 9.263, 12.058], [3.729, 1.093, 18.674], [10.166, 10.119, 14.782], [9.069, 10.14, 19.29], [5.77, 10.098, 17.134], [8.58, 6.497, 12.704], [0.375, 6.129, 19.058], [9.491, 2.162, 15.246], [0.488, 6.886, 16.5], [0.576, 3.375, 14.452], [8.431, 9.8, 12.217], [5.43, 5.209, 17.638], [7.206, 2.727, 16.639], [3.215, 1.468, 16.684], [8.707, 0.57, 13.834]]}, "structure_after_r2SCAN": {"cell_angstrom": [10.5, 10.5, 30.0], "elements": "Si O O Si Si O O O O Si O O O Si O Si O Si O O O O Si O Si Si Si Si O O Si O O O Si Si Si Si O O O O Si O O O Si O O O O O O O O Si O O O O O O O O O Si O Si O Si O Si O O O Hf O O Hf O Hf Hf Hf O O Hf Hf O Hf O O O Hf O Hf O O O O O Hf Hf O O Hf O Hf O O O O O O Hf Hf O O Hf O O O O O Hf O Hf O O O Hf O Hf O O O Hf Hf O O Hf O O O O Ra O O O O Ra O O Zr O O O O Ra Zr O O Ra Zr Zr", "tags": "01111010111010101101110001110011001101001000010100111111110111100010000121221121212121122221121111212221221111211112212212112222221221121211212111111111111111111111", "positions_angstrom": [[6.169, 8.598, 8.586], [0.47, 0.158, 11.766], [9.76, 3.074, 9.938], [9.548, 10.088, 11.148], [4.18, 5.594, 17.005], [3.147, 6.063, 6.827], [0.639, 6.106, 11.437], [7.966, 6.501, 6.084], [5.43, 8.281, 9.96], [5.715, 11.101, 15.566], [4.378, 4.005, 16.799], [3.481, 0.656, 8.247], [3.37, 5.732, 10.996], [1.668, 5.991, 7.517], [6.075, 5.739, 11.908], [1.436, 3.488, 6.218], [2.441, 9.806, 13.17], [1.728, 0.698, 12.659], [7.749, 8.847, 8.778], [4.159, 4.944, 13.36], [4.975, 1.183, 10.291], [0.546, 7.838, 13.336], [9.06, 3.06, 6.564], [9.16, 4.525, 7.208], [2.323, 1.757, 8.434], [9.539, 3.322, 11.537], [7.679, 5.928, 11.629], [2.016, 6.575, 10.61], [2.502, 4.258, 5.205], [5.231, 5.897, 5.427], [8.682, 7.785, 9.504], [8.458, 4.54, 11.558], [0.892, 1.212, 8.956], [1.892, 6.64, 8.997], [4.597, 5.037, 11.817], [10.234, 6.481, 12.799], [6.396, 6.218, 6.571], [2.031, 8.292, 12.819], [6.425, 4.864, 7.508], [9.197, 1.808, 7.597], [4.346, 1.395, 15.132], [5.918, 7.503, 7.427], [6.14, 3.351, 6.931], [2.119, 2.193, 6.882], [5.834, 2.175, 8.001], [2.952, 2.797, 9.53], [3.899, 4.96, 5.854], [2.249, 8.073, 11.228], [10.445, 3.09, 5.623], [4.702, 3.563, 6.182], [3.148, 7.393, 13.583], [2.895, 1.47, 11.817], [10.973, 3.52, 12.264], [8.794, 2.16, 12.362], [4.711, 3.503, 11.343], [3.841, 2.275, 10.79], [10.198, 5.408, 14.003], [9.097, 0.569, 9.941], [7.493, 2.953, 6.049], [4.378, 6.354, 15.56], [7.711, 6.814, 10.331], [9.73, 8.596, 10.462], [1.337, 1.567, 13.935], [9.209, 6.753, 8.415], [0.376, 6.528, 6.596], [5.028, 0.92, 8.665], [4.009, 4.872, 19.525], [9.854, 1.72, 9.079], [5.696, 10.062, 8.165], [9.309, 6.097, 6.967], [1.32, 4.409, 7.578], [3.41, 5.966, 14.334], [7.48, 11.282, 23.123], [2.301, 2.113, 21.001], [2.226, 3.546, 24.889], [5.73, 4.918, 23.413], [7.478, 4.555, 19.299], [2.088, 11.131, 17.317], [3.982, 7.501, 24.516], [2.751, 6.095, 17.612], [2.23, 4.916, 23.416], [5.752, 11.192, 19.36], [9.229, 10.168, 23.416], [5.627, 2.119, 20.84], [5.733, 6.356, 24.94], [7.501, 3.209, 20.831], [0.492, 8.509, 20.731], [7.479, 8.756, 22.932], [0.482, 7.503, 24.516], [0.477, 8.755, 22.932], [9.23, 8.797, 24.889], [5.782, 9.969, 21.231], [2.165, 11.167, 19.474], [5.732, 1.106, 24.939], [2.088, 5.793, 19.529], [7.05, 1.368, 14.925], [5.513, 7.441, 20.814], [9.214, 4.631, 21.231], [2.227, 8.796, 24.891], [7.48, 1.897, 19.198], [2.229, 10.167, 23.417], [7.482, 7.503, 24.515], [3.975, 8.755, 22.933], [0.517, 1.881, 19.31], [0.48, 2.253, 24.514], [0.48, 11.28, 23.126], [0.461, 3.245, 20.826], [7.485, 7.121, 19.349], [0.477, 9.837, 19.258], [9.284, 7.41, 20.965], [0.476, 3.504, 22.93], [2.461, 7.437, 20.654], [0.466, 4.578, 19.28], [9.251, 5.94, 19.416], [7.518, 8.581, 20.788], [9.23, 1.106, 24.939], [3.974, 3.504, 22.93], [5.898, 5.825, 19.702], [0.482, 6.032, 23.126], [2.231, 1.105, 24.94], [2.158, 4.648, 21.277], [5.727, 3.548, 24.885], [2.203, 9.929, 21.248], [3.993, 8.76, 20.882], [2.233, 6.355, 24.941], [3.98, 2.254, 24.514], [9.227, 3.548, 24.885], [3.98, 6.031, 23.126], [5.728, 8.797, 24.888], [9.23, 4.918, 23.414], [4.011, 9.932, 19.271], [7.481, 2.254, 24.512], [3.979, 11.28, 23.126], [7.4, 9.824, 19.161], [1.706, 2.875, 16.099], [5.73, 10.168, 23.415], [3.946, 3.275, 20.794], [7.476, 3.507, 22.929], [5.804, 4.595, 21.333], [0.408, 1.18, 16.219], [9.231, 6.356, 24.939], [9.189, 9.896, 21.2], [7.481, 6.033, 23.124], [9.221, 2.098, 21.032], [7.145, 8.116, 16.836], [9.06, 6.026, 17.413], [9.399, 11.568, 17.434], [5.839, 9.588, 15.084], [2.077, 5.268, 14.833], [5.512, 9.38, 12.152], [3.83, 2.031, 18.925], [9.997, 10.333, 15.036], [9.256, 11.227, 19.456], [5.669, 11.384, 17.213], [8.621, 6.826, 12.648], [0.496, 7.111, 19.144], [9.725, 2.595, 15.079], [0.611, 7.177, 16.303], [0.812, 3.653, 14.27], [8.472, 10.026, 12.373], [5.448, 6.248, 17.774], [7.701, 3.412, 16.814], [3.498, 2.153, 16.788], [8.74, 0.937, 13.915]]}, "run_times": ["melt and quench of 2 cells with the learned potential PET-MAD, 64 runs (164 atoms): 1,951 to 5,797 s each on 4 vCPUs (AMD EPYC, Intel Xeon).", "r²SCAN relaxation, 128 runs (164 atoms): 260 to 1,866 s each on 16 vCPUs (AMD EPYC, Intel Xeon).", "HSE06 single point, 4 runs (164 atoms): 632 to 1,075 s each on 16 vCPUs (AMD EPYC, Intel Xeon)."]}